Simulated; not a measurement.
{"series": "The ions of Sc(NH2)₃₋ₙ(OEt)ₙ, in the gas", "what_changes": "the number of NH2 ligands that OEt replaces, n", "about": "These values are gathered from the members' own records, and the series may have further members that aren't given here. A pair of members is compared in the methods that have both. The methods disagree on it if two put it in opposite orders, each by more than any stated margin, and it's otherwise too close to tell if one is within that margin. Signs are counted likewise. A percentage is null where the mean size is within the margin. Agreement between methods doesn't show that they're right.", "quantities": [{"quantity": "the vertical ionisation energy, in eV", "methods_and_checks": ["Single points in PySCF, in a triple-zeta basis with diffuse functions (quadruple zeta for CCSD(T)), on ωB97X-D3(BJ) structures, with a shared spin–orbit shift and, unless the value is vertical, zero-point energy. A member may never have been made. The check that follows covers only the members that are marked as within it. On 24 measured vertical ionisation energies of transition metals' compounds (d⁰ and d¹⁰ halides and oxides, metallocenes and two carbonyls), ωB97M-V is off by a mean of 0.22 eV (2.3%), which passes the limit of 5% that was set beforehand, as do its trends."], "members": [{"member": "Sc(NH2)3", "ωB97M-V": 9.04, "PBE0-D3(BJ)": 8.45, "r²SCAN-D4": 8.13, "B2GP-PLYP-D3(BJ)": 8.86, "CCSD(T)": 9.1}, {"member": "Sc(NH2)(OEt)2", "ωB97M-V": 8.9, "PBE0-D3(BJ)": 8.63, "r²SCAN-D4": 8.29, "B2GP-PLYP-D3(BJ)": 8.81, "CCSD(T)": 8.9}, {"member": "Sc(OEt)3", "ωB97M-V": 9.32, "PBE0-D3(BJ)": 8.69, "r²SCAN-D4": 8.26, "B2GP-PLYP-D3(BJ)": 9.45}], "agreement": {"margin": 0.05, "all methods": {"on_each_member's_sign": {"agree": 3, "disagree": 0}, "on_each_pair's_order": {"agree": 1, "disagree": 1, "too_close_to_tell": 1}}, "PBE0-D3(BJ) against ωB97M-V": {"on_each_member's_sign": {"agree": 3, "disagree": 0}, "on_each_pair's_order": {"agree": 2, "disagree": 1}, "mean_difference": -0.497, "mean_absolute_difference_as_percent_of_the_mean_size": 5.5, "mean_absolute_difference_in_changes_between_members_as_percent_of_their_mean_size": 85.7}, "r²SCAN-D4 against ωB97M-V": {"on_each_member's_sign": {"agree": 3, "disagree": 0}, "on_each_pair's_order": {"agree": 1, "disagree": 1, "too_close_to_tell": 1}, "mean_difference": -0.86, "mean_absolute_difference_as_percent_of_the_mean_size": 9.5, "mean_absolute_difference_in_changes_between_members_as_percent_of_their_mean_size": 107.1}, "B2GP-PLYP-D3(BJ) against ωB97M-V": {"on_each_member's_sign": {"agree": 3, "disagree": 0}, "on_each_pair's_order": {"agree": 2, "disagree": 0, "too_close_to_tell": 1}, "mean_difference": -0.0467, "mean_absolute_difference_as_percent_of_the_mean_size": 1.5, "mean_absolute_difference_in_changes_between_members_as_percent_of_their_mean_size": 73.8}, "CCSD(T) against ωB97M-V": {"on_each_member's_sign": {"agree": 2, "disagree": 0}, "on_each_pair's_order": {"agree": 1, "disagree": 0}, "mean_difference": 0.03, "mean_absolute_difference_as_percent_of_the_mean_size": 0.3, "mean_absolute_difference_in_changes_between_members_as_percent_of_their_mean_size": 42.9}}}, {"quantity": "the adiabatic ionisation energy, in eV", "methods_and_checks": ["Single points in PySCF, in a triple-zeta basis with diffuse functions (quadruple zeta for CCSD(T)), on ωB97X-D3(BJ) structures, with a shared spin–orbit shift and, unless the value is vertical, zero-point energy. A member may never have been made. Each ion has the lowest form that any start reached. Other isomers weren't searched for, and may lie lower. The check that follows covers only the members that are marked as within it. On 23 measured adiabatic ionisation energies of transition metals' compounds (small oxides, carbonyls, Cp compounds and three monofluorides), ωB97M-V is off by a mean of 0.22 eV (2.9%), which passes the limit of 5% that was set beforehand, as do its trends."], "members": [{"member": "Sc(NH2)3", "ωB97M-V": 8.39, "PBE0-D3(BJ)": 8.12, "r²SCAN-D4": 7.95, "B2GP-PLYP-D3(BJ)": 8.38, "CCSD(T)": 8.47}, {"member": "Sc(NH2)(OEt)2", "ωB97M-V": 8.22, "PBE0-D3(BJ)": 8.08, "r²SCAN-D4": 7.98, "B2GP-PLYP-D3(BJ)": 8.15, "CCSD(T)": 8.23}, {"member": "Sc(OEt)3", "ωB97M-V": 8.69, "PBE0-D3(BJ)": 8.49, "r²SCAN-D4": 8.3, "B2GP-PLYP-D3(BJ)": 8.81}], "agreement": {"margin": 0.05, "all methods": {"on_each_member's_sign": {"agree": 3, "disagree": 0}, "on_each_pair's_order": {"agree": 2, "disagree": 0, "too_close_to_tell": 1}}, "PBE0-D3(BJ) against ωB97M-V": {"on_each_member's_sign": {"agree": 3, "disagree": 0}, "on_each_pair's_order": {"agree": 2, "disagree": 0, "too_close_to_tell": 1}, "mean_difference": -0.203, "mean_absolute_difference_as_percent_of_the_mean_size": 2.4, "mean_absolute_difference_in_changes_between_members_as_percent_of_their_mean_size": 27.7}, "r²SCAN-D4 against ωB97M-V": {"on_each_member's_sign": {"agree": 3, "disagree": 0}, "on_each_pair's_order": {"agree": 2, "disagree": 0, "too_close_to_tell": 1}, "mean_difference": -0.357, "mean_absolute_difference_as_percent_of_the_mean_size": 4.2, "mean_absolute_difference_in_changes_between_members_as_percent_of_their_mean_size": 42.6}, "B2GP-PLYP-D3(BJ) against ωB97M-V": {"on_each_member's_sign": {"agree": 3, "disagree": 0}, "on_each_pair's_order": {"agree": 3, "disagree": 0}, "mean_difference": 0.0133, "mean_absolute_difference_as_percent_of_the_mean_size": 0.8, "mean_absolute_difference_in_changes_between_members_as_percent_of_their_mean_size": 40.4}, "CCSD(T) against ωB97M-V": {"on_each_member's_sign": {"agree": 2, "disagree": 0}, "on_each_pair's_order": {"agree": 1, "disagree": 0}, "mean_difference": 0.045, "mean_absolute_difference_as_percent_of_the_mean_size": 0.5, "mean_absolute_difference_in_changes_between_members_as_percent_of_their_mean_size": 41.2}}}, {"quantity": "the adiabatic electron affinity, in eV", "methods_and_checks": ["Single points in PySCF, in a triple-zeta basis with diffuse functions (quadruple zeta for CCSD(T)), on ωB97X-D3(BJ) structures, with a shared spin–orbit shift and, unless the value is vertical, zero-point energy. A member may never have been made. Each ion has the lowest form that any start reached. Other isomers weren't searched for, and may lie lower. The check that follows covers only the members that are marked as within it. On 36 measured adiabatic electron affinities of transition metals' compounds (mostly oxides and carbonyls, with only two halides), ωB97M-V is off by a mean of 0.20 eV (9.8%), which passes the limit of 12% that was set beforehand, as do its trends."], "members": [{"member": "Sc(NH2)3", "note": "In ωB97M-V the anion lies above the neutral and a free electron, so it's at best metastable.", "ωB97M-V": -0.04, "PBE0-D3(BJ)": 0.11, "r²SCAN-D4": 0.15, "B2GP-PLYP-D3(BJ)": 0.07, "CCSD(T)": 0.15}, {"member": "Sc(NH2)(OEt)2", "ωB97M-V": 0.12, "PBE0-D3(BJ)": 0.28, "r²SCAN-D4": 0.33, "B2GP-PLYP-D3(BJ)": 0.19, "CCSD(T)": 0.26}, {"member": "Sc(OEt)3", "ωB97M-V": 0.18, "PBE0-D3(BJ)": 0.33, "r²SCAN-D4": 0.4, "B2GP-PLYP-D3(BJ)": 0.2}], "agreement": {"margin": 0.05, "all methods": {"on_each_member's_sign": {"agree": 2, "disagree": 0, "too_close_to_tell": 1}, "on_each_pair's_order": {"agree": 2, "disagree": 0, "too_close_to_tell": 1}}, "PBE0-D3(BJ) against ωB97M-V": {"on_each_member's_sign": {"agree": 2, "disagree": 0, "too_close_to_tell": 1}, "on_each_pair's_order": {"agree": 2, "disagree": 0, "too_close_to_tell": 1}, "mean_difference": 0.153, "mean_absolute_difference_as_percent_of_the_mean_size": 135.3, "mean_absolute_difference_in_changes_between_members_as_percent_of_their_mean_size": 4.5}, "r²SCAN-D4 against ωB97M-V": {"on_each_member's_sign": {"agree": 2, "disagree": 0, "too_close_to_tell": 1}, "on_each_pair's_order": {"agree": 3, "disagree": 0}, "mean_difference": 0.207, "mean_absolute_difference_as_percent_of_the_mean_size": 182.4, "mean_absolute_difference_in_changes_between_members_as_percent_of_their_mean_size": 13.6}, "B2GP-PLYP-D3(BJ) against ωB97M-V": {"on_each_member's_sign": {"agree": 2, "disagree": 0, "too_close_to_tell": 1}, "on_each_pair's_order": {"agree": 2, "disagree": 0, "too_close_to_tell": 1}, "mean_difference": 0.0667, "mean_absolute_difference_as_percent_of_the_mean_size": 58.8, "mean_absolute_difference_in_changes_between_members_as_percent_of_their_mean_size": 40.9}, "CCSD(T) against ωB97M-V": {"on_each_member's_sign": {"agree": 1, "disagree": 0, "too_close_to_tell": 1}, "on_each_pair's_order": {"agree": 1, "disagree": 0}, "mean_difference": 0.165, "mean_absolute_difference_as_percent_of_the_mean_size": 206.2, "mean_absolute_difference_in_changes_between_members_as_percent_of_their_mean_size": 31.2}}}, {"quantity": "the peak of the total cross section for ionisation by electrons, in Å²", "methods_and_checks": ["The binary-encounter-Bethe (BEB) model, on PySCF's Hartree–Fock orbitals with its threshold moved to DFT's ionisation energy, or on G₀W₀'s levels from ωB97X-D3(BJ). Both have core potentials beyond Ne. On 1 measured peak cross section of a transition metal's compound, BEB on Hartree–Fock's levels is off by 0.30 Å² (2.0%), but that is too few to judge."], "members": [{"member": "Sc(NH2)3", "BEB on Hartree–Fock's levels": 11.6, "BEB on G₀W₀'s levels": 13.1}, {"member": "Sc(NH2)(OEt)2", "BEB on Hartree–Fock's levels": 19.7, "BEB on G₀W₀'s levels": 22.6}, {"member": "Sc(OEt)3", "BEB on Hartree–Fock's levels": 23.9, "BEB on G₀W₀'s levels": 27.5}], "agreement": {"BEB on G₀W₀'s levels against BEB on Hartree–Fock's levels": {"on_each_member's_sign": {"agree": 3, "disagree": 0}, "on_each_pair's_order": {"agree": 3, "disagree": 0}, "mean_difference": 2.67, "mean_absolute_difference_as_percent_of_the_mean_size": 14.5, "mean_absolute_difference_in_changes_between_members_as_percent_of_their_mean_size": 17.1}}}, {"quantity": "the mean static electronic polarisability, in Å³", "methods_and_checks": ["ωB97M-V without its VV10 term, in PySCF, with all electrons in x2c-TZVPPall and diffuse functions. The polarisability is the electronic part alone, from the dipole in small static fields. The check that follows covers only the members that are marked as within it. On 16 measured polarisabilities (of hydrides, halides, three metallocenes and OsO4), ωB97M-V is off by a mean of 0.31 Å³ (3.6%), which passes the limit of 6% that was set beforehand, as do its trends."], "members": [{"member": "Sc(NH2)3", "ωB97M-V": 9.92}, {"member": "Sc(NH2)(OEt)2", "ωB97M-V": 15.8}, {"member": "Sc(OEt)3", "ωB97M-V": 18.8}]}]}